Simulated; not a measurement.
{"formula": "KNa2ZnF6", "space_group": "P2_1/c", "property": "band gap", "method": {"name": "HSE06, without phonons or spin–orbit coupling", "program": "dft", "known_error": "We have no test on such magnets, and in our tests on 44 magnetic insulators of 3d metals HSE06 missed the measured gap by 0.7 eV on average."}, "notes": ["The least direct gap is taken within one spin.", "HSE06's band edges were sought on its k-mesh, at points where the ground state's bands lie at or near their edges, and where its own levels pointed to a narrower gap. So a place that symmetry doesn't fix is usually taken from those bands, and is only rough.", "Coordinates of k are in the reciprocal axes of the conventional cell.", "The remaining notes are on the crystal's structure and ground state.", "Without a U, r²SCAN can turn an insulating oxide or halide with moments into a metal.", "r²SCAN can give a metal moments that are too large, or that the real one lacks, and can choose the wrong order."], "caution": "The crystal's structure or ground state is in some doubt; see the notes after the results.", "structure": {"cell": {"a": 5.543, "b": 6.114, "c": 9.725, "beta": 122.67}, "sites": [["K", "2a", 0, 0, 0], ["Na", "4e", 0.2051, 0.0309, 0.7194], ["Zn", "2d", 0.5, 0, 0.5], ["F", "4e", 0.1963, 0.1471, 0.4848], ["F", "4e", 0.2094, 0.74, 0.8626], ["F", "4e", 0.4432, 0.1413, 0.3068]], "relaxed_in": "r²SCAN", "starting_structure": "a calculated one from the Alexandria database"}, "values": {"band_gap_eV": 1.23, "gap_type": "indirect", "valence_top_at": "near k = (0.5, 0, −0.4)", "conduction_bottom_at": "Γ", "least_direct_gap_eV": 1.28, "least_direct_gap_at": "Γ", "sizes_of_the_largest_moments_within_atomic_spheres_μB": {"Zn": 0.33, "F": 0.18}}, "ground_state": {"method": "r²SCAN", "program": "dft", "energy_above_hull_meV_per_atom": 44, "band_gap_eV": 0.0, "magnetic_order": "ferromagnetic", "kind_of_order_is_decided_in_this_method": false}, "notes_on_the_results": {"notes": ["Both edges belong to the minority spin.", "The structure was relaxed as a metal's, since r²SCAN leaves it no gap.", "The remaining notes are on the crystal's structure and ground state.", "The magnetic order is undecided, since the lowest states are too close to rank with confidence."]}, "run_times": {"this_property": ["HSE06 single point with band energies, 2 runs (20 atoms, 60 k-points, spin-polarised): 41 s (bands at 9 k-points) and 78 s (bands at 5 k-points) on 16 vCPUs."]}}